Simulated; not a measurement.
{"material": "amorphous SiO₂/largely crystalline HfO₂ with an oxide layer of 75% Mg and 25% W", "family": "dipole layers between amorphous silica and largely crystalline hafnia", "design": {"dopant": "Mg", "codopant": "W", "share": 25}, "added_cations_1e14_per_cm2": {"Mg": 5.44, "W": 1.81}, "method": "Learned potentials made this structure. NEP89 quenched the two films, and PET-MAD relaxed them, and then, with every mass set to 25 u, melted the middle of the stack at 5000 K, held it at 3200 K for 4.5 ps, cooled it to 1400 K in 9 ps and then to 100 K, and relaxed it. r²SCAN at 500 eV (PAW, Γ point, dipole correction) then relaxed it for up to 12 steps, towards 0.12 eV/Å. Atoms tagged 0 stayed where the potentials put them, and those tagged 2 moved as one body. The undoped stacks' and crystalline oxides' values were calculated beforehand in the DFT code, with the same PAW files. A threshold shift is the vacuum step of a blank, which is the same stack with a layer of HfO₂, less this stack's.", "check_against_measurements": "This method missed its check: for six elements, differences between mean shifts were 0.32 V off, where 0.25 was allowed and predicting no change gives 0.44. That supports a large change's direction, and not its size. The other quantities are unchecked. No measured shift was compared for W.", "limits": "There is no silicon channel, gate metal or fixed charge, and the layer was put at the interface by hand. The potentials have no explicit long-range electrostatics. PET-MAD's energies favour large dipoles more than r²SCAN's do, so it probably exaggerates differences between layers. The slab's free faces can set its gap. The melt's height is fixed by an assumed volume for each oxide, which the added thickness mostly repeats.", "note": "This is one small glass. Its step scatters from glass to glass by 0.6 to 1.2 V, depending on the layer, so only the mean of many is a prediction. A state's shares are as the DFT code divides it among the atoms, and another division would give other shares.", "zero_of_the_shifts": "The blank only adds HfO₂ to HfO₂, which should shift nothing, yet its vacuum step lies 0.26 ± 0.05 V from that of the stack with no layer, for an unknown cause. So the zero of these shifts is unsure by about that much, and those from the blank were mostly more negative than the measured ones. This layer's mean shift is negative from the blank and positive from the stack with no layer, so the calculation doesn't show which way it moves a threshold.", "threshold_shift_of_all_cells_V": {"mean": -0.252, "standard_error": 0.067, "cells": 127, "mean_from_the_stack_with_no_layer": 0.016}, "r2SCAN": {"vacuum_step_hafnia_less_silica_eV": -2.146, "slab_gap_eV": 3.315, "highest_filled_state_shares": {"Si": 0.04, "O": 0.94, "Hf": 0.0, "Mg": 0.01, "W": 0.0}, "lowest_empty_state_shares": {"Si": 0.0, "O": 0.39, "Hf": 0.06, "Mg": 0.03, "W": 0.52}, "threshold_shift_V": 0.666, "largest_force_left_eV_per_angstrom": 0.115, "dopants": {"Mg": {"effective_coordination_number": 4.23, "oxygen_bond_angstrom": 2.02, "share_of_its_oxygens_on_Si": 0.3, "share_of_its_oxygens_on_Hf": 0.74}, "W": {"effective_coordination_number": 4.51, "oxygen_bond_angstrom": 1.828, "share_of_its_oxygens_on_Si": 0.2, "share_of_its_oxygens_on_Hf": 0.6}}, "Si_O_Si_bridges": 43, "oxygens_on_one_Si": 10, "O_O_bonds": 0}, "structure_from_the_learned_potentials": {"cell_angstrom": [10.5, 10.5, 29.0], "elements": "Si O Si O O O O O O Si O O Si O O O Si O O O Si O O O Si O O O O O Si O Si Si Si Si Si Si O O O O O Si Si O O O Si O O Si O Si Si O O Si O Si O O O O Si O O O O O Si O O Hf O O O O O O O O Hf Hf O Hf O O Hf O O O O O O O O O Hf Hf Hf Hf Hf Hf Hf O Hf O O O O O Hf Hf Hf Hf O O O Hf O O O Hf O O O Hf O O O O O Hf Hf O O O O Hf O Hf O O O Mg Mg Mg O O O O W O W Mg O Mg Mg O O O O O", "tags": "00101001100001000111111100000101000011100011011011010110011001000110111021122122111211212121211222121211122111121121221122221122221212211212122111111111111111111111", "positions_angstrom": [[4.132, 8.754, 6.067], [2.688, 8.373, 5.365], [6.704, 9.784, 12.005], [7.721, 10.191, 6.428], [8.106, 8.999, 12.236], [3.812, 10.216, 6.675], [1.936, 1.716, 6.185], [4.373, 2.456, 10.408], [4.128, 10.262, 10.447], [5.612, 3.394, 6.779], [0.353, 2.418, 8.275], [10.269, 0.332, 6.781], [8.254, 7.881, 8.602], [9.61, 2.816, 10.454], [8.756, 3.938, 8.037], [3.432, 5.638, 8.485], [9.342, 2.672, 8.868], [9.574, 4.997, 18.072], [2.222, 1.21, 11.122], [6.845, 3.266, 10.744], [4.422, 8.65, 10.67], [5.029, 5.068, 10.595], [0.535, 2.883, 12.921], [1.744, 6.601, 10.47], [0.407, 1.832, 6.737], [3.043, 1.366, 8.455], [9.001, 9.326, 8.585], [4.945, 4.82, 6.355], [0.233, 7.231, 5.686], [4.238, 7.396, 11.807], [9.237, 6.753, 6.125], [3.704, 7.985, 9.431], [8.638, 3.799, 6.41], [2.546, 6.866, 9.11], [3.883, 5.871, 6.93], [1.753, 7.31, 6.212], [1.178, 7.634, 11.644], [7.085, 2.259, 11.982], [3.773, 10.4, 15.19], [9.83, 2.774, 5.91], [2.514, 5.866, 6.035], [5.71, 3.415, 8.383], [1.17, 7.136, 13.13], [2.114, 10.315, 15.157], [7.04, 8.724, 6.209], [8.622, 6.454, 12.472], [10.21, 7.979, 11.055], [8.46, 1.379, 8.391], [5.445, 3.598, 9.982], [8.518, 2.363, 12.693], [4.424, 7.41, 6.955], [8.705, 7.728, 11.44], [5.634, 8.903, 5.405], [4.787, 5.875, 12.007], [9.981, 2.211, 11.952], [9.16, 6.843, 7.748], [8.917, 5.226, 5.697], [3.438, 1.174, 10.044], [7.965, 7.309, 10.068], [3.354, 1.25, 6.886], [6.888, 8.104, 7.73], [1.869, 9.128, 11.453], [7.098, 3.296, 6.113], [4.581, 2.198, 6.375], [8.854, 0.055, 7.541], [3.83, 7.612, 14.644], [5.998, 2.579, 13.171], [1.863, 7.658, 7.832], [6.016, 8.834, 10.892], [3.894, 4.934, 13.01], [1.392, 0.1, 11.984], [8.114, 7.74, 5.462], [9.124, 1.568, 23.581], [6.874, 1.389, 17.756], [8.135, 5.119, 20.053], [6.314, 1.566, 23.631], [9.124, 5.07, 23.578], [7.886, 8.586, 19.97], [1.384, 3.317, 21.819], [3.88, 8.567, 23.582], [3.161, 7.342, 17.837], [8.047, 10.149, 17.774], [1.386, 8.703, 18.213], [10.419, 10.315, 23.208], [5.094, 2.388, 18.202], [3.885, 3.482, 19.437], [3.875, 1.573, 23.577], [2.712, 3.181, 17.72], [7.752, 1.568, 22.108], [2.959, 1.555, 20.001], [3.916, 6.816, 21.622], [0.621, 6.809, 17.962], [9.13, 8.569, 23.581], [0.379, 0.046, 18.448], [7.95, 7.177, 17.798], [3.872, 5.07, 23.582], [6.314, 5.066, 23.632], [3.909, 3.324, 21.622], [5.262, 4.2, 14.23], [5.169, 6.817, 23.208], [6.659, 8.604, 18.232], [2.503, 5.068, 22.106], [1.068, 4.703, 17.645], [9.218, 6.747, 19.191], [3.97, 6.67, 19.577], [6.635, 3.318, 21.818], [10.421, 6.817, 23.203], [5.318, 8.053, 16.728], [5.816, 0.008, 18.839], [8.151, 1.533, 19.83], [10.36, 8.449, 19.575], [9.161, 3.316, 21.624], [8.998, 3.422, 19.368], [3.863, 1.631, 16.638], [7.751, 5.068, 22.107], [4.033, 10.179, 19.57], [9.164, 10.316, 21.624], [1.065, 5.068, 23.629], [5.166, 8.268, 19.571], [9.21, 10.155, 19.484], [1.064, 1.566, 23.635], [6.321, 8.569, 23.633], [6.638, 10.316, 21.816], [5.164, 3.318, 23.205], [7.023, 7.696, 14.684], [2.237, 5.898, 16.016], [6.64, 6.819, 21.821], [5.172, 10.316, 23.206], [1.388, 10.318, 21.819], [3.914, 10.314, 21.625], [6.153, 5.758, 12.975], [9.164, 6.819, 21.621], [5.862, 1.083, 16.077], [2.507, 8.568, 22.108], [2.5, 1.568, 22.108], [3.033, 0.046, 17.88], [0.41, 3.113, 18.971], [1.39, 6.819, 21.814], [1.47, 8.994, 15.93], [10.415, 3.316, 23.208], [8.094, 2.948, 17.551], [7.756, 8.568, 22.109], [1.071, 8.566, 23.631], [2.604, 8.648, 19.927], [4.034, 2.744, 14.964], [8.87, 4.334, 16.306], [5.334, 8.931, 14.91], [0.893, 7.117, 14.989], [9.42, 6.359, 15.075], [4.934, 5.315, 15.971], [5.864, 9.976, 13.371], [5.053, 5.105, 19.207], [7.884, 6.289, 14.15], [0.312, 3.916, 16.028], [3.89, 6.754, 16.162], [1.197, 2.813, 14.682], [10.359, 0.6, 11.777], [5.147, 1.109, 14.157], [1.531, 1.578, 18.468], [1.665, 0.019, 13.603], [1.791, 1.276, 15.878], [6.907, 0.763, 11.401], [7.367, 4.674, 14.938], [2.539, 5.074, 19.86]]}, "structure_after_r2SCAN": {"cell_angstrom": [10.5, 10.5, 29.0], "elements": "Si O Si O O O O O O Si O O Si O O O Si O O O Si O O O Si O O O O O Si O Si Si Si Si Si Si O O O O O Si Si O O O Si O O Si O Si Si O O Si O Si O O O O Si O O O O O Si O O Hf O O O O O O O O Hf Hf O Hf O O Hf O O O O O O O O O Hf Hf Hf Hf Hf Hf Hf O Hf O O O O O Hf Hf Hf Hf O O O Hf O O O Hf O O O Hf O O O O O Hf Hf O O O O Hf O Hf O O O Mg Mg Mg O O O O W O W Mg O Mg Mg O O O O O", "tags": "00101001100001000111111100000101000011100011011011010110011001000110111021122122111211212121211222121211122111121121221122221122221212211212122111111111111111111111", "positions_angstrom": [[4.132, 8.754, 6.067], [2.688, 8.373, 5.365], [6.708, 9.798, 11.876], [7.721, 10.191, 6.428], [8.047, 8.924, 12.173], [3.812, 10.216, 6.675], [1.936, 1.716, 6.185], [4.329, 2.462, 10.423], [4.029, 10.284, 10.534], [5.612, 3.394, 6.779], [0.353, 2.418, 8.275], [10.269, 0.332, 6.781], [8.254, 7.881, 8.602], [9.554, 2.913, 10.437], [8.756, 3.938, 8.037], [3.432, 5.638, 8.485], [9.342, 2.672, 8.868], [9.351, 4.952, 17.849], [2.085, 1.242, 11.022], [6.793, 3.3, 10.746], [4.455, 8.698, 10.59], [4.977, 5.087, 10.506], [0.54, 2.936, 12.825], [1.77, 6.605, 10.481], [0.407, 1.832, 6.737], [3.043, 1.366, 8.455], [9.001, 9.326, 8.585], [4.945, 4.82, 6.355], [0.233, 7.231, 5.686], [4.33, 7.47, 11.753], [9.237, 6.753, 6.125], [3.695, 8.008, 9.398], [8.638, 3.799, 6.41], [2.546, 6.866, 9.11], [3.883, 5.871, 6.93], [1.753, 7.31, 6.212], [1.054, 7.644, 11.554], [7.063, 2.298, 11.976], [3.575, 10.352, 14.979], [9.83, 2.774, 5.91], [2.514, 5.866, 6.035], [5.71, 3.415, 8.383], [1.0, 7.203, 13.054], [1.909, 10.283, 14.981], [7.04, 8.724, 6.209], [8.492, 6.358, 12.403], [10.086, 7.812, 10.899], [8.46, 1.379, 8.391], [5.403, 3.599, 9.962], [8.478, 2.514, 12.708], [4.424, 7.41, 6.955], [8.598, 7.623, 11.377], [5.634, 8.903, 5.405], [4.709, 5.89, 11.898], [9.919, 2.308, 11.921], [9.16, 6.843, 7.748], [8.917, 5.226, 5.697], [3.378, 1.194, 10.044], [7.836, 7.246, 10.014], [3.354, 1.25, 6.886], [6.888, 8.104, 7.73], [1.633, 9.165, 11.294], [7.098, 3.296, 6.113], [4.581, 2.198, 6.375], [8.854, 0.055, 7.541], [3.578, 7.567, 14.399], [5.896, 2.541, 13.104], [1.863, 7.658, 7.832], [6.046, 8.964, 10.653], [3.761, 4.96, 12.857], [1.212, 0.136, 11.843], [8.114, 7.74, 5.462], [8.816, 1.533, 23.304], [6.644, 1.367, 17.508], [7.845, 5.073, 19.776], [6.007, 1.53, 23.354], [8.817, 5.035, 23.301], [7.589, 8.56, 19.704], [1.077, 3.282, 21.542], [3.573, 8.531, 23.305], [2.888, 7.322, 17.58], [7.776, 10.111, 17.505], [1.105, 8.672, 17.958], [10.112, 10.28, 22.93], [4.879, 2.377, 17.987], [3.61, 3.435, 19.17], [3.568, 1.538, 23.3], [2.493, 3.158, 17.456], [7.445, 1.532, 21.831], [2.676, 1.52, 19.724], [3.608, 6.781, 21.345], [0.33, 6.806, 17.638], [8.823, 8.533, 23.304], [0.101, 0.013, 18.196], [7.65, 7.127, 17.535], [3.564, 5.035, 23.305], [6.006, 5.031, 23.355], [3.602, 3.288, 21.345], [5.066, 4.154, 14.097], [4.862, 6.782, 22.93], [6.381, 8.579, 17.968], [2.196, 5.033, 21.829], [0.855, 4.696, 17.45], [8.917, 6.702, 18.911], [3.69, 6.638, 19.312], [6.328, 3.282, 21.541], [10.114, 6.782, 22.926], [5.046, 8.022, 16.48], [5.526, -0.023, 18.545], [7.854, 1.495, 19.569], [10.06, 8.405, 19.301], [8.854, 3.281, 21.347], [8.76, 3.379, 19.115], [3.665, 1.585, 16.418], [7.444, 5.032, 21.83], [3.76, 10.132, 19.306], [8.856, 10.28, 21.346], [0.758, 5.032, 23.352], [4.888, 8.23, 19.305], [8.931, 10.115, 19.213], [0.757, 1.531, 23.358], [6.014, 8.533, 23.356], [6.331, 10.281, 21.538], [4.857, 3.282, 22.928], [6.831, 7.673, 14.511], [2.008, 5.834, 15.792], [6.332, 6.783, 21.544], [4.864, 10.28, 22.929], [1.081, 10.282, 21.542], [3.607, 10.279, 21.348], [6.04, 5.681, 12.882], [8.857, 6.783, 21.344], [5.639, 1.124, 15.818], [2.2, 8.533, 21.831], [2.193, 1.532, 21.831], [2.79, 0.001, 17.626], [0.166, 3.057, 18.735], [1.083, 6.784, 21.536], [1.244, 8.975, 15.742], [10.108, 3.281, 22.931], [7.913, 2.875, 17.293], [7.449, 8.532, 21.832], [0.764, 8.53, 23.354], [2.318, 8.608, 19.667], [3.703, 2.718, 14.706], [8.728, 4.214, 16.06], [5.114, 8.844, 14.621], [0.618, 7.081, 14.884], [9.215, 6.286, 14.995], [4.691, 5.275, 15.798], [5.729, 9.951, 13.16], [4.768, 5.073, 18.997], [7.688, 6.231, 14.055], [0.169, 3.847, 15.846], [3.638, 6.723, 15.921], [1.31, 2.906, 14.537], [10.194, 0.685, 11.69], [4.904, 1.056, 13.905], [1.254, 1.542, 18.092], [1.474, 0.016, 13.449], [1.599, 1.237, 15.723], [7.027, 0.796, 11.389], [7.141, 4.621, 14.837], [2.231, 5.044, 19.556]]}, "run_times": ["melt and quench of 2 cells with the learned potential PET-MAD, 64 runs (164 atoms): 1,999 to 5,488 s each on 4 vCPUs (AMD EPYC, Intel Xeon).", "r²SCAN relaxation, 128 runs (164 atoms): 104 to 896 s each on 16 vCPUs (AMD EPYC, Intel Xeon).", "HSE06 single point, 4 runs (164 atoms): 408 to 715 s each on 16 vCPUs (AMD EPYC, Intel Xeon)."]}